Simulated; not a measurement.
{"formula": "Ca8Bi4H2O", "space_group": "I4/mmm", "property": "electric field gradients and quadrupole couplings", "method": {"name": "r²SCAN+rVV10", "program": "dft", "known_error": "In our tests on 74 crystals, 83 quadrupole couplings of various elements lay typically 10% from the measured ones, and within 25% four times in five, though small ones can be far off."}, "notes": ["The gradients are for atoms at rest. Vzz is the tensor's principal value of largest size. A coupling is the size of eQVzz/h, for the isotope's tabulated quadrupole moment Q (Stone, IAEA, INDC(NDS)-0833, 2021, and for Bi arXiv:2503.19488). A site's number counts its element's sites in the structure's order. The gradients are calculated with harder PAW data than usual, which can change the gradients at elements other than Bi by about a tenth.", "Spin–orbit coupling is left out, which can move the gradients at and beside Bi. In our tests it moved some heavy elements' by next to nothing, and Bi's in Bi₂Se₃ by over half.", "Our tests had no ²H. Where water or a CH₃, NH₃ or NH₄ group turns, a measured coupling is an average, and can be far smaller.", "The remaining notes are on the crystal's structure and ground state.", "Without spin–orbit coupling, the gap in r²SCAN+rVV10 of a compound of Pb, Bi or Po can be far wider than the real one, as it is in PbTe and Bi₂Te₃.", "With spin–orbit coupling a gap in r²SCAN+rVV10 is usually too narrow, so it needn't be nearer the real one than the gap without."], "values": {"sites": {"Ca1": {"Vzz_1e21_V_per_m2": -5.26, "asymmetry": 0.17, "isotope": "43Ca", "quadrupole_coupling_size_MHz": 5.19, "highest_NQR_line_MHz": 1.11}, "Ca2": {"Vzz_1e21_V_per_m2": -1.69, "asymmetry": 0.0, "isotope": "43Ca", "quadrupole_coupling_size_MHz": 1.67, "highest_NQR_line_MHz": 0.358}, "Ca3": {"Vzz_1e21_V_per_m2": -0.011, "asymmetry": 0.0, "isotope": "43Ca", "quadrupole_coupling_size_MHz": 0.011, "highest_NQR_line_MHz": 0.002}, "Ca4": {"Vzz_1e21_V_per_m2": -1.64, "asymmetry": 0.0, "isotope": "43Ca", "quadrupole_coupling_size_MHz": 1.62, "highest_NQR_line_MHz": 0.347}, "Bi1": {"Vzz_1e21_V_per_m2": 0.75, "asymmetry": 0.0, "Vzz_axis": "along c (along its bonds to Ca and H)", "isotope": "209Bi", "quadrupole_coupling_size_MHz": 7.69, "highest_NQR_line_MHz": 1.28}, "Bi2": {"Vzz_1e21_V_per_m2": -4.03, "asymmetry": 0.0, "Vzz_axis": "along c (towards a neighbouring Ca)", "isotope": "209Bi", "quadrupole_coupling_size_MHz": 41.1, "highest_NQR_line_MHz": 6.86}, "O": {"Vzz_1e21_V_per_m2": 3.47, "asymmetry": 0.0, "isotope": "17O", "quadrupole_coupling_size_MHz": 2.15, "highest_NQR_line_MHz": 0.644}, "H": {"Vzz_1e21_V_per_m2": 0.0}}}, "structure": {"cell": {"a": 4.672, "c": 34}, "sites": [["Ca", "4c", 0, 0.5, 0], ["Ca", "4d", 0, 0.5, 0.25], ["Ca", "4e", 0, 0, 0.0811], ["Ca", "4e", 0, 0, 0.3384], ["Bi", "4e", 0, 0, 0.1779], ["Bi", "4e", 0, 0, 0.432], ["O", "2a", 0, 0, 0], ["H", "4e", 0, 0, 0.2713]], "relaxed_in": "r²SCAN+rVV10", "starting_structure": "a calculated one, made by putting other elements into a structure from the Materials Project or the Crystallography Open Database and relaxing it with the learned potential PET-OMat"}, "ground_state": {"method": "r²SCAN+rVV10", "program": "dft", "energy_above_hull_meV_per_atom": 3, "magnetic_order": "none"}, "notes_on_the_results": {"notes": ["By Löwdin's projections, Bi1's p orbital along the axis of Vzz holds 1.40 electrons, and the two across it 1.41 each on average; Bi2's p orbital along the axis of Vzz holds 1.42 electrons, and the two across it 1.42 each on average. These counts move charge from anions to cations, so they compare only between sites with like neighbours, and to about 0.03 electron. In our tests an imbalance of under 0.2 electron followed the gradient poorly.", "At H, Vzz is under 0.005 in size, and is counted as zero."]}, "run_times": {"this_property": ["r²SCAN+rVV10 single point with electric field gradients (15 atoms, 128 k-points, 800 eV cutoff): 99 s on 4 vCPUs (Intel Xeon).", "r²SCAN+rVV10 single point (15 atoms, 128 k-points): 34 s on 4 vCPUs (Intel Xeon).", "Together these used 8.9 vCPU-minutes."]}}